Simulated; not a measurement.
{"formula": "Y2MgCu3", "space_group": "P-3m1", "property": "optical response and colour of a metal", "method": {"name": "r²SCAN", "program": "dft", "known_error": "In our tests on 21 metals, its reflectance near 633 nm missed the measured one by 4 percentage points in the median, but by 19 to 28 in copper, TiN and AuAl₂, and in an earlier test by 38 in VN."}, "notes": ["The spectrum is that of independent particles, without local fields or spin–orbit coupling. The free electrons' damping isn't calculated, but taken as 0.1 eV. The transitions between bands are smeared by 0.1 eV, and their lifetimes, which would smooth peaks and dips, are left out.", "A reflectance is a flat surface's at normal incidence, and the colour is that of its mirror reflection in daylight. They and ε are means over polarisations. The film is free-standing and has that mean ε, and the sunlight is AM1.5G. The sphere is far smaller than the wavelength, and a value for a range is a mean over photon energy. The dip is the lowest clear local minimum from 390 to 750 nm, and its place is only rough.", "r²SCAN puts the filled d bands of Cu too high, so any transitions from them begin too low, in a true metal by some tenths of an eV.", "The lowest plasmon is taken as the first energy at which ε₁ rises through zero with an ε₂ under 2, or under 5 if that zero is sharp. The strongest peak of energy loss can lie far higher. Over 8 eV ε₁ often grazes zero, so the plasmon can be many eV wide, and another zero could have counted. Its energy hasn't been tested against measurement."], "structure": {"cell": {"a": 4.765, "c": 11.639}, "sites": [["Y", "1a", 0, 0, 0], ["Y", "1b", 0, 0, 0.5], ["Y", "2d", "1/3", "2/3", 0.1805], ["Mg", "2d", "1/3", "2/3", 0.6634], ["Cu", "2c", 0, 0, 0.2523], ["Cu", "2d", "1/3", "2/3", 0.4265], ["Cu", "2d", "1/3", "2/3", 0.9132]], "relaxed_in": "r²SCAN", "starting_structure": "a calculated one from the Alexandria database"}, "values": {"unscreened_plasma_energy_of_free_electrons_eV": 3.62, "least_unscreened_plasma_energy_over_polarisations_eV": 3.39, "polarisation_of_plasmon_and_onset": "along c", "lowest_plasmon_eV": 12.43, "interband_onset_eV": null, "reflectance_percent": {"450 nm": 33, "550 nm": 50, "633 nm": 57, "650 nm": 57}, "permittivity_at_633_nm": {"ε1": -5.5, "ε2": 9.4}, "dip_in_reflectance": {"wavelength_nm": 430, "reflectance_percent": 31}, "interband_ε2": {"0.5 eV": 117, "0.75 eV": 46, "1 eV": 21, "1.25 eV": 12, "1.5 eV": 9.8, "2 eV": 9.0, "3 eV": 7.6, "5 eV": 6.6}, "plasmonic_quality_−ε1/ε2_at_633_nm": 0.58, "colour_CIELAB": {"L*": 76, "a*": 1, "b*": 19, "C*": 19}, "sunlight_absorbed_by_an_opaque_piece_percent": 36, "daylight_through_a_10_nm_film_percent": 47, "width_of_hyperbolic_range_eV": 0.0, "absorption_of_a_small_sphere_in_water_um2_per_um3": {"400 to 700 nm": 29, "700 to 1350 nm": 6.6}, "mean_interband_ε2_from_800_to_2500_nm": 33}, "ground_state": {"method": "r²SCAN", "program": "dft", "energy_above_hull_meV_per_atom": 54, "magnetic_order": "none"}, "notes_on_the_results": {"notes": ["The free electrons' plasma energy is 3.62 eV (3.4 across c and 4.0 along c). The plasmon is given for light polarised along c, where the crystal conducts best. That polarisation's ε₁ first rises through zero at 2.71 eV, but with an ε₂ of 6.7 that is too damped to count as a plasmon. The lowest zero that is sharp, or has little loss, is the plasmon at 12.43 eV.", "Up to 8 eV, the mean ε₂ of the transitions between bands has a local peak of 10 at 3.5 eV. For light polarised along c, the ε₂ of the transitions between bands is already over 1 at 0.3 eV, the lowest energy that is looked at, so no onset is given. A clear window, in which it stays under 1 just above the plasmon, is looked for only where the plasmon lies under 5 eV.", "At 633 nm, depending on the polarisation, it reflects 54% across c and 63% along c, a contrast of 9 points.", "Between 0.5 and 5 eV, a small sphere of it in water absorbs with its most prominent peak at 2.47 eV, where its cross-section for each volume is 38 μm² per μm³ and ε is −2.2 + 5.8i for the polarisation that absorbs most. By 5 eV that cross-section has risen further, to 73. The sphere's plasmon needs ε₁ near −3.5 and a small ε₂.", "From 3.68 eV to 3.94 eV, ε₁ is negative for one polarisation and positive for another, and that is the widest of several such stretches. But to count as hyperbolic it has to be larger in size than ε₂ in both, and no such range is 0.05 eV wide. Within that stretch it comes nearest at 3.78 eV, where ε is −0.43 + 9.9i across c and 0.39 + 9.1i along c."]}, "run_times": {"this_property": ["r²SCAN single point with independent-particle optics (12 atoms, 243 k-points, 177 bands, k·p interpolation between the k-points): 3.0 min on 4 vCPUs (Intel Xeon)."]}}